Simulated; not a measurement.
{"formula": "Y3CuGa3", "space_group": "C2/m", "property": "plasma frequency and Fermi velocity", "method": {"name": "r²SCAN", "program": "The DFT code and BoltzTraP2 26.3.1", "known_error": "In our tests on 28 metals, its plasma frequencies missed the measured ones by 13% in the median and were mostly too high, most of all in the magnets Fe and FeSn, at 1.7 and 2.6 times the measured."}, "notes": ["BoltzTraP2 interpolated the bands from 1710 irreducible k-points. The sums over the Fermi surface are at 300 K, without spin–orbit coupling. The plasma frequency is Drude's, unscreened. All electrons are taken to have one mean free path λ, which isn't calculated. Correlations that make electrons heavier are left out."], "structure": {"cell": {"a": 10.571, "b": 4.327, "c": 14.209, "beta": 110.72}, "sites": [["Y", "4i", 0.0454, 0, 0.3858], ["Y", "4i", 0.1014, 0, 0.9223], ["Y", "4i", 0.2456, 0, 0.2289], ["Cu", "4i", 0.2488, 0, 0.6068], ["Ga", "4i", 0.3657, 0, 0.4557], ["Ga", "4i", 0.3888, 0, 0.924], ["Ga", "4i", 0.4619, 0, 0.7662]], "relaxed_in": "r²SCAN", "starting_structure": "a calculated one from the Alexandria database"}, "values": {"plasma_frequency_eV": 2.29, "rms_fermi_velocity_1e5_m_per_s": 3.17, "resistivity_times_mean_free_path_1e-16_ohm_m2": 32.8, "lowest_plasma_frequency_eV": 1.68, "highest_plasma_frequency_eV": 2.93, "resistivity_times_mean_free_path_along_best_axis_1e-16_ohm_m2": 21.3, "resistivity_times_mean_free_path_along_worst_axis_1e-16_ohm_m2": 55.1}, "ground_state": {"method": "r²SCAN", "program": "dft", "energy_above_hull_meV_per_atom": 15, "magnetic_order": "none"}, "notes_on_the_results": {"notes": ["The plasma frequency is 2.93 eV along b, 2.07 at 3° from a and 1.68 at 3° from the normal to the ab plane, with a root mean square of 2.29. On their own k-mesh, these sums have 0.43 states per eV and atom at the Fermi level.", "The resistivity times λ is 21.3 × 10⁻¹⁶ Ω m² along b, 38.1 at 4° from a and 55.1 at 4° from the normal to the ab plane, with a harmonic mean of 32.8."]}, "run_times": {"this_property": ["r²SCAN single point with band energies, 8 runs (14 atoms, 144 k-points): from 13 s (bands at 82 k-points) to 53 s (bands at 855 k-points) on 16 vCPUs (AMD EPYC), summing to 4.8 min.", "BoltzTraP2, band interpolation and Boltzmann transport, 4 runs (14 atoms, 9 bands): from 2 s (82 irreducible k-points) to 11 s (1,710 irreducible k-points) on 4 vCPUs (AMD EPYC), summing to 18 s.", "Together these used 79 vCPU-minutes."]}}